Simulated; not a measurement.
{"formula": "Pt2Si1.5Sn1.5", "space_group": "P6_3/mmc", "property": "random alloy", "of": {"alloy": "Pt2(Si1-xSnx)3", "x": 0.5}, "method": {"name": "r²SCAN on a special quasirandom cell of 60 atoms, at 0 K and without the entropy of mixing", "program": "The DFT code, and icet 4.0 for the arrangement", "known_error": "We have no test on such alloys, and in our tests on eight alloys of two metals, the mixing energy missed the measured or fitted one by 17 meV per atom on average, and by 48 in Cu–Au."}, "notes": ["Neither end member was found to have moments, and the cell was calculated without spin.", "Si is spread evenly over 2 kinds of site, though real atoms may prefer one.", "The formation energy is relative to fcc Pt, grey Sn and diamond Si.", "r²SCAN puts grey tin, the reference for Sn, about 0.1 eV per atom too far below white tin, the metal (against the real difference in Mehl et al., arXiv:2010.07168). So a metal's formation energy can be about 0.1 eV too high for each Sn atom, as our fit to measured intermetallics also finds, with a wide scatter. That changes its energy above the hull only where elemental Sn is a competing phase."], "structure": {"cell": {"a": 4.172, "c": 12.534}, "sites": [["Pt", "4f", "1/3", "2/3", 0.1394], [{"Si": 0.5, "Sn": 0.5}, "2b", 0, 0, 0.25], [{"Si": 0.5, "Sn": 0.5}, "4f", "1/3", "2/3", 0.5695]], "relaxed_in": "r²SCAN", "starting_structure": "one between the relaxed Pt2Si3 and Pt2Sn3, both begun in the structure of Pt2Si3, which is a calculated one from the Materials Project"}, "values": {"mixing_energy_meV_per_atom": 49.6, "interaction_parameter_eV_per_shared_site": 0.331, "formation_energy_eV_per_atom": -0.474, "density_g_per_cm3": 10.74, "volume_Å3_per_atom": 18.87, "volume_above_vegards_law_percent": 1.5}, "ground_state": {"method": "r²SCAN", "program": "dft", "energy_above_hull_meV_per_atom": 72}, "notes_on_the_results": {"notes": ["Among measured and predicted phases the hull is of PtSi (Pnma), PtSn2 (Fm-3m) and Sn, and lies 22 meV per atom below the end members in this structure, from which the mixing energy is taken.", "The mixing energy takes the end members on the cell's own k-points, and would be 49.1 meV per atom with them on their usual meshes. In our tests on small cells of metals, the k-points left errors of up to 4 meV per atom in the mixing energy.", "The structure is the supercell's average, in Pt2Si3's symmetry, and the atoms lie up to 0.74 Å from its sites. A learned potential took the relaxation's first steps, and DFT finished it."]}, "run_times": {"this_property": ["r²SCAN single point, 5 runs (10 atoms): from 7 s (72 k-points, spin-polarised) to 16 s (243 k-points, spin-polarised, light settings) on 4 vCPUs, summing to 56 s.", "r²SCAN relaxation (10 atoms, 300 k-points, 5 steps): 11 s on 4 vCPUs (AMD EPYC).", "r²SCAN single point with band energies (10 atoms, 400 k-points, bands at 152 k-points): 8 s on 16 vCPUs (AMD EPYC).", "r²SCAN single point with density of states (10 atoms, 192 k-points, 1,536-point k-mesh for the density of states): 14 s on 4 vCPUs (AMD EPYC).", "r²SCAN+SOC single point with density of states (10 atoms, 192 k-points, 1,536-point k-mesh for the density of states): 12 s on 16 vCPUs (AMD EPYC).", "The learned potential PET-MAD, first guess at the structure, which DFT may not use (10 atoms): 10 s on 4 vCPUs (Intel Xeon).", "r²SCAN single point, 5 runs (10 atoms): from 8 s (192 k-points, light settings) to 18 s (484 k-points) on 4 vCPUs (AMD EPYC), summing to 64 s.", "r²SCAN single point, 3 runs: from 27 s (10 atoms, 540 k-points) to 3.8 min (60 atoms, 90 k-points) on 16 vCPUs (AMD EPYC), summing to 4.8 min.", "r²SCAN relaxation, 3 runs: from 9 s (10 atoms, 243 k-points, 4 steps) to 4.3 min (60 atoms, 45 k-points, 6 steps) on 16 vCPUs (AMD EPYC), summing to 4.6 min.", "r²SCAN single point with band energies (10 atoms, 243 k-points, bands at 101 k-points): 9 s on 16 vCPUs (AMD EPYC).", "The learned potential PET-MAD, relaxations of the shaken end members, with the choice of their supercell (60 atoms): 45 s on 4 vCPUs (Intel Xeon).", "icet and the learned potential PET-MAD, search for a special quasirandom structure, and its relaxation to start DFT from (60 atoms): 67 s on 4 vCPUs (Intel Xeon).", "Together these used 2.9 vCPU-hours.", "Of these, the runs added for a random alloy's supercell (methods run: r²SCAN, a learned potential) used 2.9 vCPU-hours.", "A calculation may also rest on runs that weren't added for it.", "Its runs, timed or not, include those on its pure end members."]}}